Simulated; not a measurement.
{"formula": "SnNb(PO4)2", "space_group": "C2/m", "property": "refractive index and optical absorption", "method": {"name": "r²SCAN by independent particles, moved to HSE06's gap, without excitons, local fields, phonons or spin–orbit coupling", "program": "dft", "known_error": "We have no test on magnets, and in our tests on 54 other crystals with direct gaps over 1.2 eV, it missed the refractive index measured below the gap by 3% on average."}, "notes": ["Spin–orbit coupling, which is left out, may change the gap and this spectrum.", "The onsets share the error of HSE06's gap. In our one test on a magnet of a 4d or 5d metal HSE06's gap was about 2 eV wider than the measured one, and in 44 magnetic insulators of 3d metals it missed by 0.7 eV on average.", "The remaining notes are on the crystal's structure and ground state.", "r²SCAN can choose the wrong magnetic order, or give one to a crystal that really has none."], "caution": "Some of these results are doubtful; see the notes after them.", "values": {"refractive_index_at_long_wavelengths": 1.89, "electronic_permittivity": 3.56, "refractive_index_at_589_nm": 1.95, "refractive_index_at_589_nm_by_polarisation": {"at 15° from b": 1.91, "at 32° from a": 1.93, "at 31° from c": 2.0}, "birefringence_at_long_wavelengths": 0.081, "birefringence_at_589_nm": 0.083, "abbe_number": null, "onset_of_direct_absorption_at_1_per_μm_eV": 2.34, "onset_above_band_gap_eV": 0.12, "onset_of_direct_absorption_at_10_per_μm_eV": 3.37, "direct_absorption_at_589_nm_per_μm": 0, "efficiency_of_an_ideal_solar_cell_0.5_μm_thick_by_direct_absorption_percent": 6.7}, "structure": {"cell": {"a": 8.227, "b": 5.318, "c": 7.511, "beta": 92.32}, "sites": [["Sn", "2a", 0, 0, 0], ["Nb", "2c", 0, 0, 0.5], ["P", "4i", 0.3596, 0, 0.7271], ["O", "4i", 0.2317, 0, 0.5692], ["O", "4i", 0.2869, 0, 0.9075], ["O", "8j", 0.0358, 0.2601, 0.2956]], "relaxed_in": "r²SCAN", "starting_structure": "a calculated one from the Alexandria database"}, "ground_state": {"method": "r²SCAN", "program": "dft", "energy_above_hull_meV_per_atom": 83, "magnetic_order": "antiferromagnetic"}, "notes_on_the_results": {"notes": ["Every transition is moved up by 1.32 eV, which makes the least direct gap 2.27 eV, as in HSE06. The band gap in HSE06 is 2.21 eV, and without phonons nothing is absorbed between the two.", "The transition across r²SCAN's least direct gap is forbidden or nearly so: its Kane energy 2|p|²/m is under 0.01 eV. No transition at that point up to 3.0 eV higher has a mean Kane energy of 1 eV.", "Some polarisation reaches 1 per μm at 2.30 eV, and each has done so by 3.59 eV. But they don't all reach it at once until 4.72 eV.", "Up to 9 eV, the mean ε₂, smoothed by 0.1 eV, has 5 peaks, of which the lowest in energy and the most prominent are 0.22 at 2.9 eV, 1.1 at 3.4 eV, 3.7 at 7.1 eV and 5.3 at 7.8 eV.", "The mean index rises by 0.0163 from 656 to 486 nm, for an Abbe number of 58.0, which doesn't count, since the crystal absorbs at or near those wavelengths.", "Sunlight (AM1.5G) offers 10.4 mA/cm² above the band gap of 2.21 eV, of which a film 500 nm thick on a mirror, with no reflection at its front, absorbs 3.9 by direct transitions. With only the radiative loss of a perfect absorber with that gap, a film's efficiency would be 6.7%. That is as uncertain as the absorption near the edge.", "The shift exceeds the gap that it corrects, so the strength of the absorption near the edge is uncertain. Where that absorption is strong, the index is uncertain too, even at long wavelengths. In a magnet one shift for all transitions is crude, and those within an ion's own shell, which colour many such crystals, are missing.", "The remaining notes are on the crystal's structure and ground state.", "Without a U, the gap in r²SCAN of a compound with moments on an open d shell can be several times too narrow."]}, "run_times": {"this_property": ["HSE06 single point (24 atoms, 32 k-points, spin-polarised): 91 s on 16 vCPUs (AMD EPYC).", "r²SCAN single point with independent-particle optics (24 atoms, 128 k-points, 166 bands, k·p interpolation between the k-points, spin-polarised): 1.8 min on 16 vCPUs (AMD EPYC).", "r²SCAN single point with independent-particle optics (24 atoms, 128 k-points, 1 k-point for the optics, 41 empty bands, spin-polarised): 65 s on 16 vCPUs (AMD EPYC).", "Together these used 70 vCPU-minutes."]}}